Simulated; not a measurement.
{"material": "amorphous SiO₂/largely crystalline HfO₂ with an oxide layer of 75% Tc and 25% Nb", "family": "dipole layers between amorphous silica and largely crystalline hafnia", "design": {"dopant": "Nb", "codopant": "Tc", "share": 75}, "added_cations_1e14_per_cm2": {"Nb": 1.81, "Tc": 5.44}, "method": "Learned potentials made this structure. NEP89 quenched the two films, and PET-MAD relaxed them, and then, with every mass set to 25 u, melted the middle of the stack at 5000 K, held it at 3200 K for 4.5 ps, cooled it to 1400 K in 9 ps and then to 100 K, and relaxed it. r²SCAN at 500 eV (PAW, Γ point, dipole correction) then relaxed it for up to 12 steps, towards 0.12 eV/Å. Atoms tagged 0 stayed where the potentials put them, and those tagged 2 moved as one body. The undoped stacks' and crystalline oxides' values were calculated beforehand in the DFT code, with the same PAW files. A threshold shift is the vacuum step of a blank, which is the same stack with a layer of HfO₂, less this stack's. In trials with Tc alone, no chain of bonds joined the silica to the hafnia in 8 of 11 cells. The shift of such a cell is that of two separate faces with the oxide between them, and not of a bonded gate stack.", "check_against_measurements": "This method missed its check: for six elements, differences between mean shifts were 0.32 V off, where 0.25 was allowed and predicting no change gives 0.44. That supports a large change's direction, and not its size. The other quantities are unchecked. No measured shift was compared for Nb. No measured shift was compared for Tc.", "limits": "There is no silicon channel, gate metal or fixed charge, and the layer was put at the interface by hand. The potentials have no explicit long-range electrostatics. PET-MAD's energies favour large dipoles more than r²SCAN's do, so it probably exaggerates differences between layers. The slab's free faces can set its gap. The melt's height is fixed by an assumed volume for each oxide, which the added thickness mostly repeats.", "note": "This is one small glass. Its step scatters from glass to glass by 0.6 to 1.2 V, depending on the layer, so only the mean of many is a prediction. A state's shares are as the DFT code divides it among the atoms, and another division would give other shares.", "zero_of_the_shifts": "The blank only adds HfO₂ to HfO₂, which should shift nothing, yet its vacuum step lies 0.26 ± 0.05 V from that of the stack with no layer, for an unknown cause. So the zero of these shifts is unsure by about that much, and those from the blank were mostly more negative than the measured ones.", "r2SCAN": {"vacuum_step_hafnia_less_silica_eV": -1.116, "slab_gap_eV": 0.846, "highest_filled_state_shares": {"O": 0.96, "Si": 0.0, "Hf": 0.04, "Tc": 0.0, "Nb": 0.0}, "lowest_empty_state_shares": {"O": 0.5, "Si": 0.0, "Hf": 0.02, "Tc": 0.48, "Nb": 0.01}, "threshold_shift_V": -0.709, "largest_force_left_eV_per_angstrom": 0.54, "dopants": {"Nb": {"effective_coordination_number": 4.4, "oxygen_bond_angstrom": 1.9, "share_of_its_oxygens_on_Si": 0.0, "share_of_its_oxygens_on_Hf": 0.55}, "Tc": {"effective_coordination_number": 4.02, "oxygen_bond_angstrom": 1.721, "share_of_its_oxygens_on_Si": 0.0, "share_of_its_oxygens_on_Hf": 0.52}}, "Si_O_Si_bridges": 48, "oxygens_on_one_Si": 0, "O_O_bonds": 0}, "structure_from_the_learned_potentials": {"cell_angstrom": [10.5, 10.5, 32.0], "elements": "O Si O O O O O O Si Si O O O Si O O O Si O O Si O O O Si Si O Si Si Si Si O O O O O O Si Si O Si O Si O O O O O Si Si O O O Si O O O Si O O Si O Si O O Si Si O O O O O Hf O O O Hf O O O O O O O O O Hf O Hf O O O O O O O Hf O O O O O Hf O Hf O O O Hf O Hf Hf Hf O O O Hf O Hf Hf O O O Hf Hf O Hf O Hf O O Hf O O O Hf O Hf Hf Hf O Hf O O O O O Tc Tc O O O O O Tc O O O O Tc O O Nb O O Tc O O Tc O O O O O Nb O O O", "tags": "1100001100011111010100011011000110001000100101011100010010010101011010002121112222112222121221221112211112122222121211112112212221221111121221111111111111111111111111111111111111", "positions_angstrom": [[10.428, 4.102, 12.111], [0.74, 1.175, 9.353], [7.84, 9.416, 5.782], [8.157, 5.403, 7.572], [1.144, 0.239, 6.029], [3.814, 4.537, 5.77], [6.653, 8.767, 10.306], [6.734, 0.949, 9.836], [5.002, 1.686, 6.305], [2.759, 5.348, 6.732], [5.724, 2.92, 5.559], [4.537, 1.61, 12.21], [4.514, 10.24, 10.242], [4.364, 0.01, 11.867], [5.468, 0.52, 18.879], [6.114, 6.968, 12.21], [7.448, 3.324, 9.08], [9.322, 5.189, 11.482], [1.737, 1.59, 8.151], [2.89, 10.079, 12.424], [8.158, 5.497, 5.944], [0.932, 2.723, 5.831], [3.029, 6.828, 6.151], [9.376, 5.049, 9.865], [9.634, 8.301, 11.833], [9.995, 9.21, 8.835], [9.753, 8.524, 10.244], [1.012, 2.925, 11.666], [6.322, 9.556, 6.348], [4.019, 7.942, 6.767], [8.679, 4.283, 8.622], [7.692, 4.964, 11.763], [9.785, 6.67, 12.022], [1.177, 5.092, 6.631], [6.14, 9.698, 7.966], [0.122, 8.522, 5.786], [0.961, 1.51, 12.54], [4.744, 5.787, 8.629], [5.435, 4.437, 6.013], [9.903, 0.354, 8.884], [6.125, 5.472, 11.564], [5.652, 0.36, 5.688], [0.051, 3.935, 6.409], [5.097, 4.355, 12.227], [9.838, 3.474, 7.804], [4.939, 2.986, 10.077], [8.956, 8.503, 7.822], [1.447, 0.137, 10.391], [1.367, 10.487, 12.009], [6.16, 2.34, 9.212], [4.578, 7.365, 8.203], [5.369, 8.294, 5.935], [9.338, 4.465, 5.455], [6.604, 8.496, 11.913], [8.583, 6.984, 5.544], [2.973, 9.179, 6.676], [0.456, 2.526, 10.19], [1.333, 9.26, 6.633], [5.412, 1.902, 7.85], [2.62, 3.369, 11.596], [9.041, 8.372, 6.2], [5.547, 9.584, 12.545], [1.845, 1.586, 6.532], [4.867, 2.509, 16.879], [5.596, 4.886, 7.576], [4.255, 3.086, 11.558], [5.99, 10.02, 9.536], [3.397, 1.702, 6.122], [0.299, 9.308, 12.448], [3.217, 5.222, 8.315], [0.969, 8.95, 8.19], [6.674, 5.241, 5.315], [6.388, 7.56, 26.259], [6.595, 3.583, 19.636], [10.344, 5.821, 26.632], [7.524, 3.852, 16.956], [3.89, 7.045, 18.98], [6.665, 8.977, 22.542], [2.286, 9.318, 26.68], [5.091, 9.309, 26.629], [2.605, 4.062, 24.856], [10.385, 4.073, 24.669], [4.008, 9.282, 23.077], [0.982, 2.364, 22.888], [2.287, 5.812, 26.673], [7.86, 0.563, 24.868], [6.386, 0.56, 26.256], [7.532, 9.314, 26.685], [1.825, 3.893, 18.825], [10.391, 0.564, 24.672], [10.351, 8.682, 19.444], [10.336, 2.325, 26.623], [2.61, 0.562, 24.864], [2.84, 5.922, 20.433], [5.141, 7.554, 24.67], [7.863, 7.567, 24.874], [2.555, 10.488, 19.484], [6.629, 6.295, 22.071], [1.337, 0.415, 21.224], [5.134, 4.059, 24.663], [2.28, 2.316, 26.674], [8.386, 1.675, 18.539], [5.049, 0.467, 22.552], [1.152, 3.682, 20.753], [7.32, 5.574, 20.306], [10.393, 7.578, 24.68], [3.237, 6.962, 16.849], [7.857, 4.068, 24.862], [3.725, 5.811, 25.146], [7.528, 2.314, 26.674], [8.975, 5.817, 25.158], [1.137, 4.066, 26.252], [2.439, 2.133, 21.548], [5.14, 0.556, 24.668], [5.226, 8.414, 17.806], [5.09, 5.805, 26.624], [5.14, 7.686, 22.45], [4.255, 7.112, 14.274], [5.56, 4.234, 18.004], [8.28, 7.669, 22.491], [5.086, 2.312, 26.621], [1.327, 5.388, 23.096], [3.675, 6.184, 22.872], [1.143, 7.567, 26.262], [1.137, 0.566, 26.257], [0.321, 6.17, 21.002], [3.726, 9.313, 25.151], [7.532, 5.81, 26.683], [8.97, 2.318, 25.149], [8.639, 4.142, 21.106], [10.342, 9.325, 26.643], [3.721, 2.313, 25.144], [6.518, 1.48, 21.75], [9.995, 7.303, 17.176], [9.026, 2.284, 22.771], [7.884, 2.305, 20.778], [9.081, 8.254, 14.753], [6.383, 4.061, 26.251], [10.286, 0.651, 22.546], [8.979, 9.317, 25.163], [2.611, 7.565, 24.867], [10.251, 4.154, 22.448], [3.873, 2.114, 22.955], [3.834, 0.458, 20.957], [8.481, 7.275, 20.571], [5.37, 5.249, 16.124], [6.567, 10.439, 16.442], [8.875, 2.811, 17.246], [10.067, 8.62, 16.057], [3.318, 1.361, 14.846], [9.445, 10.031, 16.946], [8.152, 8.716, 12.372], [2.07, 2.817, 16.855], [2.657, 8.6, 19.081], [3.358, 1.728, 16.47], [9.216, 2.018, 15.821], [3.2, 0.255, 17.377], [10.336, 3.529, 17.823], [0.733, 0.618, 18.601], [2.086, 6.458, 21.95], [3.659, 4.675, 18.383], [1.798, 8.086, 22.101], [10.159, 6.665, 19.284], [5.515, 5.695, 10.044], [8.796, 5.544, 18.825], [3.908, 6.057, 15.526], [9.119, 5.852, 23.08], [1.132, 5.793, 18.546], [6.231, 9.814, 17.969], [7.732, 9.407, 18.781], [5.87, 5.999, 18.902], [2.774, 2.202, 19.461], [2.798, 4.902, 14.988], [1.144, 8.873, 15.53], [9.671, 10.299, 18.999], [9.34, 9.364, 22.971], [9.186, 0.664, 20.681], [4.747, 7.83, 20.55]]}, "structure_after_r2SCAN": {"cell_angstrom": [10.5, 10.5, 32.0], "elements": "O Si O O O O O O Si Si O O O Si O O O Si O O Si O O O Si Si O Si Si Si Si O O O O O O Si Si O Si O Si O O O O O Si Si O O O Si O O O Si O O Si O Si O O Si Si O O O O O Hf O O O Hf O O O O O O O O O Hf O Hf O O O O O O O Hf O O O O O Hf O Hf O O O Hf O Hf Hf Hf O O O Hf O Hf Hf O O O Hf Hf O Hf O Hf O O Hf O O O Hf O Hf Hf Hf O Hf O O O O O Tc Tc O O O O O Tc O O O O Tc O O Nb O O Tc O O Tc O O O O O Nb O O O", "tags": "1100001100011111010100011011000110001000100101011100010010010101011010002121112222112222121221221112211112122222121211112112212221221111121221111111111111111111111111111111111111", "positions_angstrom": [[10.432, 4.095, 12.11], [0.743, 1.172, 9.353], [7.84, 9.416, 5.782], [8.157, 5.403, 7.572], [1.144, 0.239, 6.029], [3.814, 4.537, 5.77], [6.701, 8.792, 10.332], [6.747, 0.95, 9.834], [5.002, 1.686, 6.305], [2.759, 5.348, 6.732], [5.724, 2.92, 5.559], [4.541, 1.605, 12.229], [4.534, 10.228, 10.254], [4.379, 0.006, 11.874], [5.135, -0.701, 19.232], [6.098, 6.977, 12.205], [7.448, 3.324, 9.08], [9.33, 5.187, 11.481], [1.737, 1.59, 8.151], [2.902, 10.072, 12.423], [8.158, 5.497, 5.944], [0.932, 2.723, 5.831], [3.029, 6.828, 6.151], [9.376, 5.042, 9.867], [9.649, 8.296, 11.841], [9.995, 9.21, 8.835], [9.74, 8.548, 10.255], [1.021, 2.92, 11.666], [6.322, 9.556, 6.348], [4.019, 7.942, 6.767], [8.679, 4.283, 8.622], [7.698, 4.982, 11.766], [9.815, 6.666, 12.004], [1.177, 5.092, 6.631], [6.14, 9.698, 7.966], [0.122, 8.522, 5.786], [0.97, 1.506, 12.54], [4.744, 5.787, 8.629], [5.435, 4.437, 6.013], [9.903, 0.354, 8.884], [6.126, 5.475, 11.564], [5.652, 0.36, 5.688], [0.051, 3.935, 6.409], [5.112, 4.346, 12.226], [9.838, 3.474, 7.804], [4.946, 2.97, 10.086], [8.956, 8.503, 7.822], [1.453, 0.137, 10.393], [1.378, 10.485, 12.009], [6.163, 2.336, 9.209], [4.578, 7.365, 8.203], [5.369, 8.294, 5.935], [9.338, 4.465, 5.455], [6.626, 8.496, 11.932], [8.583, 6.984, 5.544], [2.973, 9.179, 6.676], [0.464, 2.522, 10.192], [1.333, 9.26, 6.633], [5.412, 1.902, 7.85], [2.628, 3.36, 11.596], [9.041, 8.372, 6.2], [5.567, 9.589, 12.559], [1.845, 1.586, 6.532], [5.012, 1.651, 17.404], [5.596, 4.886, 7.576], [4.264, 3.078, 11.565], [6.01, 10.02, 9.54], [3.397, 1.702, 6.122], [0.313, 9.303, 12.459], [3.217, 5.222, 8.315], [0.969, 8.95, 8.19], [6.674, 5.241, 5.315], [6.464, 6.478, 26.782], [6.809, 2.539, 20.158], [10.42, 4.739, 27.156], [7.917, 2.87, 17.486], [4.138, 6.088, 19.49], [6.747, 7.921, 23.103], [2.362, 8.235, 27.203], [5.167, 8.227, 27.152], [2.68, 2.98, 25.379], [10.461, 2.991, 25.192], [4.091, 8.21, 23.578], [1.078, 1.266, 23.438], [2.362, 4.73, 27.197], [7.936, -0.519, 25.392], [6.462, -0.522, 26.779], [7.608, 8.232, 27.209], [2.177, 3.21, 19.612], [10.467, -0.518, 25.196], [10.425, 7.665, 19.774], [10.412, 1.243, 27.146], [2.686, -0.52, 25.388], [2.926, 4.936, 20.777], [5.217, 6.472, 25.194], [7.939, 6.485, 25.398], [2.817, 9.612, 19.884], [6.75, 5.251, 22.627], [1.468, -0.61, 21.699], [5.21, 2.977, 25.186], [2.356, 1.234, 27.198], [8.565, 0.681, 19.045], [5.164, -0.618, 23.087], [1.522, 2.89, 21.573], [7.518, 4.516, 20.913], [10.469, 6.496, 25.203], [3.494, 5.913, 17.281], [7.933, 2.986, 25.386], [3.8, 4.729, 25.669], [7.603, 1.232, 27.198], [9.051, 4.735, 25.682], [1.212, 2.984, 26.776], [2.571, 1.093, 22.127], [5.216, -0.526, 25.191], [5.541, 7.273, 18.164], [5.165, 4.723, 27.148], [5.234, 6.618, 22.997], [4.884, 6.389, 14.902], [5.876, 3.305, 18.52], [8.388, 6.626, 23.037], [5.161, 1.23, 27.145], [1.279, 4.57, 23.682], [3.737, 5.083, 23.266], [1.218, 6.485, 26.786], [1.213, -0.516, 26.78], [0.475, 5.257, 21.381], [3.802, 8.231, 25.674], [7.608, 4.728, 27.207], [9.046, 1.235, 25.672], [8.883, 3.063, 21.614], [10.418, 8.243, 27.167], [3.797, 1.231, 25.668], [6.614, 0.39, 22.213], [9.741, 6.275, 17.522], [9.121, 1.194, 23.296], [8.035, 1.236, 21.351], [9.283, 7.508, 15.05], [6.458, 2.979, 26.774], [10.427, -0.441, 23.05], [9.055, 8.235, 25.686], [2.687, 6.483, 25.391], [10.388, 3.058, 23.051], [3.998, 1.035, 23.516], [3.95, -0.507, 21.486], [8.625, 6.249, 21.109], [5.765, 4.361, 16.682], [6.65, 9.498, 16.954], [9.26, 1.89, 17.94], [10.077, 7.645, 16.516], [3.316, 0.934, 15.264], [9.467, 9.043, 17.439], [8.173, 8.678, 12.437], [2.29, 2.305, 17.446], [2.991, 7.723, 19.438], [3.414, 1.113, 16.918], [9.845, 1.174, 16.565], [3.083, -0.405, 17.668], [10.591, 2.521, 18.817], [0.864, -0.379, 19.106], [2.12, 5.392, 22.414], [3.992, 3.766, 18.923], [1.99, 7.039, 22.578], [10.223, 5.684, 19.669], [5.51, 5.69, 10.046], [8.886, 4.503, 19.336], [4.373, 5.205, 15.971], [9.218, 4.77, 23.579], [1.163, 4.857, 18.856], [6.256, 8.807, 18.426], [7.69, 8.632, 19.398], [6.127, 5.02, 19.496], [2.835, 1.313, 20.022], [3.39, 4.103, 15.164], [1.226, 7.791, 16.252], [9.808, 9.336, 19.469], [9.445, 8.303, 23.474], [9.329, -0.38, 21.193], [4.915, 6.835, 21.078]]}, "run_times": ["melt and quench of 2 cells with the learned potential PET-MAD, 64 runs (178 atoms): 2,289 to 5,426 s each on 4 vCPUs (AMD EPYC, Intel Xeon).", "r²SCAN relaxation, 127 runs (178 atoms): 216 to 880 s each on 16 vCPUs (AMD EPYC, Intel Xeon).", "HSE06 single point, 4 runs (178 atoms): 954 to 1,669 s each on 16 vCPUs (AMD EPYC, Intel Xeon)."]}